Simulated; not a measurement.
{"formula": "CuFeF6", "space_group": "R-3", "property": "magnetic ordering temperature, exchange couplings and magnons", "method": {"name": "r²SCAN+U (U = 3 eV on Cu and 2.5 eV on Fe) fit to collinear orders' energies, with a classical Monte Carlo", "program": "The DFT code and UppASD 6.0.2", "known_error": "On oxides and fluorides with a U it was mostly too low, and came within a quarter of the measured ordering temperature for 7 of 9 in our first test but only 1 of 11 in a second, where it gave 0.1 to 2 times the measured one, and it was far too high for a ferromagnetic iodide."}, "notes": ["The couplings are from the energies of collinear orders, with the relaxed crystal held. 18 runs were made, in cells of up to 32 atoms. The k-meshes have 30 to 98 points.", "The Curie–Weiss temperature is much rougher than an ordering temperature, and can have the wrong sign where couplings compete.", "With a U the couplings and magnons may still be too strong. Classical spins order too low, which can hide that in the temperature.", "The remaining notes are on the crystal's structure and ground state.", "In our tests on five chlorides and bromides, the gap in r²SCAN with a U was up to 1.5 eV too narrow. We have tested no fluoride, whose gap may be several eV too narrow.", "r²SCAN+U can choose the wrong magnetic order, or give one to a crystal that really has none.", "Where Cu is beyond divalent, the gap and the moments can be false: r²SCAN with a U gave both to LaCuO₃, whose films are paramagnetic metals (Wang et al., arXiv:2504.07369, 2025)."], "values": {"curie_temperature_K": null}, "structure": {"cell": {"a": 4.989, "c": 13.208}, "sites": [["Cu", "3a", 0, 0, 0], ["Fe", "3b", 0, 0, 0.5], ["F", "18f", 0.0037, 0.3858, 0.7494]], "relaxed_in": "r²SCAN+U (U = 3 eV on Cu and 2.5 eV on Fe)", "starting_structure": "a calculated one from the Alexandria database"}, "ground_state": {"method": "r²SCAN+U", "program": "dft", "energy_above_hull_meV_per_atom": 0, "magnetic_order": "ferrimagnetic"}, "notes_on_the_results": {"notes": ["Without a U, this fit gave KCuF₃ five times its measured temperature, so with spins on Cu none of the figures below is given as a value.", "They are fitted to E = −Σ J e·e over pairs of unit vectors, so a positive J favours parallel spins. There are 9 couplings, out to 7.3 Å, which take in those of longer bonds. Of the couplings, 4 are too small to tell from none, and taken as none. The fit misses the energies by 1.2 meV per spin, where those energies span 220 meV per spin. The spins are Cu 2.0 and Fe 5.0 μB, by the orders' net moments.", "The chief couplings in meV, each with the first atom's number of such neighbours and how their spins lie: Cu–Fe −36.9 (6 at 3.63 Å, opposed); Cu–Cu −1.3 (6 at 5.26 Å, parallel), −1.4 (6 at 7.25 Å, parallel); Fe–Fe −1.1 (6 at 5.26 Å, parallel), −0.9 (6 at 7.25 Å, parallel).", "All of one atom's couplings add up to: Cu +205, Fe +209 meV. In such a sum each counts as positive where it favours this order. In the model, parallel spins lie 221 meV per spin above this order, with the structure held.", "In the model this order is stable against every small turn, so no spiral, canting or other order lies lower.", "In a classical Monte Carlo (UppASD) it orders at 558 K, against 802 K in mean field. The Curie–Weiss temperature is −639 K. In a ferrimagnet the Curie–Weiss temperature describes only the susceptibility far above the transition, and says little about the transition itself.", "Magnons, by UppASD's linear spin-wave theory without anisotropy: their band is 206 meV wide, and the stiffness D of ħω = Dq² is 520 meV Å². That is an exchange stiffness A of 6.6 pJ/m.", "With the same couplings, quantum spins that all had one S would have mean-field and Curie–Weiss temperatures (S + 1)/S times as large as these classical ones. But the model's moments differ in size, and if the real spins do too, no such factor holds."]}, "run_times": {"this_property": ["r²SCAN+U single point, 6 runs (spin-polarised): from 8 s (8 atoms, 98 k-points) to 14 s (16 atoms, 49 k-points) on 4 vCPUs (AMD EPYC), summing to 61 s.", "r²SCAN+U single point, 12 runs (spin-polarised): from 8 s (16 atoms, 60 k-points) to 22 s (32 atoms, 30 k-points) on 16 vCPUs (AMD EPYC), summing to 2.6 min.", "UppASD, classical Heisenberg Monte Carlo temperature scan with the model's ground state and spin waves (2 spins and 18 couplings per cell, supercells of some thousands of spins): 14 s on 16 vCPUs (Intel Xeon).", "Together these used 49 vCPU-minutes."]}}